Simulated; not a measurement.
{"formula": "Ba2GaNbO6", "space_group": "Fm-3m", "property": "point defect", "of": {"defect": "La on Ba's site"}, "method": {"name": "r²SCAN supercell at one k-point, searched from several starting structures in PBEsol, relaxed in VASP, given its energies by single points in our DFT code, corrected for its size, and set against HSE06's band edges", "program": "VASP 6.6.1 for the supercells' structures, with our DFT code for their energies, our DFT code for the band edges and the permittivity, and pydefect 0.10.1 for the correction", "known_error": "Twenty donors' levels were 0.15 eV from measured ones on average, but the seven deeper than 0.1 eV were 0.4 off and the worst 1.4; formation energies were 0.5 eV off for Schottky and Frenkel pairs, nearly all in halides, and a like calculation of neutral oxygen vacancies was 0.8 eV off. All those tests but the oxygen vacancies' had VASP's energies for the supercells, and not our DFT code's. The cells weren't relaxed again in our DFT code, which would usually change the energies only slightly. A capture's relaxation and emission peak are more sensitive to that."}, "notes": ["Charges from +1 to −1 were calculated, in a supercell of 60 atoms whose images lie 9.9 Å apart. There, at one mean-value k-point, away from Γ, VASP relaxed nine defect structures with PBEsol, and then, with r²SCAN, the best at each charge that the defect held. A relaxation stops, often at its first step in the second functional, once it is predicted to gain under 4 meV more in the first or 8 meV in the second, and that gain is counted. One that runs out of steps may have up to 50 meV left. The size correction (after Kumagai and Oba) uses a static permittivity of 33.", "Only the nearest neighbours are listed, so longer bonds may be left out. In such a compound of Nb, HSE06's gap may be too wide as well as too narrow, and the levels' depths err with it. The edges' error also passes into the formation energies of charged states, and of those with a shallow or localised carrier.", "The remaining notes are on the crystal's structure and ground state.", "In a wide-gap oxide of Ti, V, Nb, Ta, Mo or W, the gap in r²SCAN is typically 0 to 15% below the measured edge of absorption, by our tests."], "caution": "Some of these results are doubtful; see the notes after them.", "values": {"host_band_gap_eV": 4.81, "stable_charges": [1, 0], "further_charges_may_be_stable": true, "transition_levels": [{"charges": "+1/0", "above_valence_band_eV": 4.18, "below_conduction_band_eV": 0.63, "kind": "electron localised at the defect"}], "formation_energy_with_fermi_level_at_valence_band_top_eV": {"+1": -3.11, "0": 1.07}, "formation_energy_with_fermi_level_in_mid_gap_eV": -0.71, "growth_for_these_energies": {"favours_the_defect": "most", "chemical_potentials_from_elements_at_0_K_eV": {"La": -3.78, "Ba": -2.49}, "in_equilibrium_with": ["solid Ba₅Nb₄O₁₅ from the Materials Project", "solid BaGa₄ from the Materials Project", "solid La₄Ga₂O₉ from the Materials Project", "solid BaLaGa₃O₇ from Alexandria"]}, "unpaired_electrons": {"+1": 0, "0": 1}, "capture_of_a_carrier": {"charge_before": 0, "captures": "hole", "zero_phonon_line_eV": 4.18, "relaxation_energy_eV": 0.85, "mean_phonon_energy_meV": 77, "huang_rhys_factor": 11.0, "classical_barrier_to_nonradiative_capture_eV": 3.28, "emission_peak_if_radiative_eV": 3.33, "emission_width_at_300_K_eV": 0.63}}, "structure": {"cell": {"a": 8.064}, "sites": [["Ba", "8c", 0.25, 0.25, 0.25], ["Ga", "4a", 0, 0, 0], ["Nb", "4b", 0.5, 0.5, 0.5], ["O", "24e", 0.2516, 0, 0]], "relaxed_in": "r²SCAN", "starting_structure": "a calculated one from the Alexandria database"}, "ground_state": {"method": "r²SCAN", "program": "our DFT code", "energy_above_hull_meV_per_atom": 0, "magnetic_order": "none"}, "notes_on_the_results": {"notes": ["Aligned by the mean electrostatic potential, HSE06's valence-band top lies 0.77 eV below r²SCAN's, and its conduction-band bottom 0.34 eV above r²SCAN's, whose gap is 3.70 eV with the supercell's settings. Unless it is said below, a deep level stays put while those edges move, so its depth changes by that edge's shift.", "The formation energies and levels are from single points in our DFT code with r²SCAN, at the same k-point, on the structures that VASP relaxed: the perfect cell's and the defect's at a charge of +1, and also as the trapped electron distorts it. The elements' energies are our DFT code's too, as the chemical potentials are. The structures, the spins, the orbitals that decide which states count and the relaxation that follows a capture are VASP's. So are r²SCAN's own gap and band edges above, and the energy by which the perfect crystal traps a carrier, which therefore compares only roughly with the energies here.", "At the level (+1/0) the electron is localised on a single Nb (one with 6 O neighbours). Its energy is taken from the orbital that it fills, in the distorted cell with that orbital empty, since r²SCAN would spread it out, and moves with the conduction-band bottom from r²SCAN to HSE06. It isn't known whether the defect can turn negative, since no starting structure put a second electron into the first one's distortion.", "At a charge of +1, it has 12 O at 2.75 to 2.78 Å, where Ba had 12 O at 2.85 Å. At a charge of 0 the defect has the localised electron. 75% of its orbital is on one Nb. The Nb's 6 bonds to O, of 2.02 Å, lengthen by between 0.00 and 0.09 Å.", "At a charge of 0 the defect can capture a hole from the valence-band top, which frees 4.18 eV. The atoms then move, by 1.8 amu^½ Å in mass-weighted distance, and give 0.85 eV to phonons, so the emission peaks at 3.33 eV. Of that relaxation, 0.34 eV is the correction for the cell's size, mostly for the ions' polarisation beyond it. The motion and its forces are only those within the cell. By the forces that set off that motion, the phonons' mean energy is 77 meV, and so the Huang–Rhys factor is 11. That makes the band 0.60 eV wide at half its height in the cold, and 0.63 eV at 300 K. The two states' parabolas cross 3.3 eV up, which is the classical barrier to capture without light. Any error in HSE06's gap passes into these energies. Stiff modes rule the phonons' mean energy, so the Huang–Rhys factor is a lower bound. The hole is taken from its band's edge, though by this method it first traps itself in this crystal, by 0.32 eV, which would lower the zero-phonon line by as much. In our tests in GaN, this method's emission peaks were 0.15 to 0.9 eV too low.", "Where La has a partly filled d or f shell, its levels are less sure, since r²SCAN misplaces such a shell. At a charge of −1 the extra electrons spread widely from each of the search's usual starting structures that settled in PBEsol, whose conduction band lies too low. A DX centre isn't ruled out.", "By this method an electron also traps itself in the perfect crystal, by 0.55 eV, so no more than the rest of its depth binds it to the defect.", "O₂ is taken as no richer than at 1000 K and 1 bar, and all else is at 0 K. With the Fermi level less than 3.11 eV above the valence-band top its energy is below zero, so it would form until it had pushed the Fermi level back."]}, "run_times": {"this_property": ["Our DFT code, r²SCAN single point (10 atoms, 4×4×4 k-mesh): 5 s on 4 vCPUs (Intel Xeon).", "Our DFT code, HSE06 single point with band energies (10 atoms, 4×4×4 k-mesh, bands at 1 k-point): 11 s on 16 vCPUs (AMD EPYC).", "Our DFT code, r²SCAN single point with band energies (10 atoms, 5×5×5 k-mesh, bands at 4 k-points): 5 s on 4 vCPUs (Intel Xeon).", "Our DFT code, r²SCAN DFPT Γ-point phonons, permittivity and Born charges with their ground state (10 atoms, 4×4×4 k-mesh, further k-points of its own for the field's response): 54 s on 4 vCPUs (Intel Xeon).", "pydefect, finite-size charge corrections, 13 runs: 3 s each on 4 vCPUs (AMD EPYC), summing to 39 s.", "Our DFT code, r²SCAN single point, 3 runs (60 atoms, 1 k-point): from 18 s (charged cell) to 42 s on 4 vCPUs (Intel Xeon), summing to 99 s.", "Our DFT code, r²SCAN single point with band energies (10 atoms, 5×5×5 k-mesh, bands at 16 k-points): 11 s on 4 vCPUs (Intel Xeon).", "Its runs, timed or not, include those on the perfect crystal, and any on an element, but not those behind its hull of competing phases."]}}